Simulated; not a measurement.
{"material": "amorphous Cu₅₀Hf₅₀", "nominal_atomic_percent": {"Cu": 50.0, "Hf": 50.0}, "how_its_cells_were_made": "The learned potential PET-MAD-S 1.6 cooled 6 melts of about 100 atoms (starting temperature 2000 to 2200 K) at 16 to 18 K/ps, with its pressure corrected to DFT's, to 45% of their starting temperature, and then to 300 K in a few ps. VASP, in r²SCAN at one k-point, without spin, then relaxed each glass's atoms and volume at 0 K. So fast a quench leaves more disorder than a real glass has, and the composition may really crystallise or unmix.", "cell": "Number 6 of 6. One cell's values scatter about the glass's.", "atoms_in_the_cell": {"Cu": 50, "Hf": 50}, "structure": {"method": "A learned potential's quench, relaxed in r²SCAN by VASP.", "cubic_cell_side_angstrom": 11.894, "positions_angstrom": {"Cu": [[7.25, 6.99, 4.77], [5.07, 3.54, 2.57], [6.32, 1.43, 5.35], [0.98, 3.92, 6.88], [2.59, 0.37, 5.59], [5.59, 3.71, 4.98], [6.4, 1.28, 7.67], [1.12, 6.38, 1.73], [4.25, 0.53, 11.85], [6.33, 5.49, 6.51], [4.19, 2.08, 6.66], [8.11, 8.34, 0.3], [2.6, 10.89, 8.03], [11.71, 7.82, 9.73], [4.57, 9.44, 8.21], [9.17, 8.9, 6.54], [11.71, 0.84, 5.41], [4.23, 10.65, 1.71], [7.76, 11.12, 6.29], [7.69, 3.25, 6.7], [10.81, 0.62, 3.09], [8.39, 6.7, 2.26], [6.3, 5.56, 3.04], [0.29, 3.11, 9.57], [5.37, 8.85, 4.94], [2.31, 0.43, 1.51], [1.96, 10.09, 0.78], [0.73, 10.63, 6.41], [6.36, 6.38, 0.58], [8.52, 3.95, 9.09], [9.59, 2.92, 2.68], [8.58, 1.29, 8.33], [1.43, 1.62, 3.53], [11.43, 6.24, 11.59], [1.83, 6.23, 6.98], [6.83, 6.2, 8.9], [3.88, 4.56, 6.7], [3.94, 10.56, 4.07], [1.36, 4.2, 2.68], [6.04, 1.49, 1.29], [6.76, 4.53, 10.73], [11.15, 5.49, 6.12], [2.14, 8.5, 8.71], [10.57, 8.68, 11.66], [7.81, 9.31, 4.55], [0.55, 8.76, 4.64], [4.41, 8.25, 0.43], [7.13, 2.33, 3.31], [1.85, 6.23, 9.46], [2.89, 2.72, 1.64]], "Hf": [[9.96, 7.26, 4.43], [8.88, 6.04, 7.29], [1.83, 1.17, 10.85], [7.49, 3.95, 1.21], [6.13, 8.28, 2.44], [4.18, 6.82, 7.96], [4.32, 5.92, 10.75], [11.69, 8.14, 7.09], [2.79, 8.88, 5.97], [1.31, 6.29, 4.4], [6.75, 8.35, 7.12], [2.71, 3.37, 4.81], [6.64, 11.34, 3.46], [4.98, 11.29, 6.33], [8.78, 1.0, 1.22], [6.85, 10.85, 8.93], [11.57, 11.31, 0.74], [4.29, 1.17, 3.4], [8.82, 6.15, 10.95], [3.7, 5.67, 1.82], [8.45, 4.52, 4.5], [2.97, 8.44, 2.84], [1.31, 10.96, 3.58], [9.15, 8.53, 9.09], [5.69, 3.72, 8.48], [8.93, 9.95, 2.09], [8.99, 1.32, 5.02], [10.71, 1.07, 10.05], [10.28, 2.97, 7.36], [1.6, 4.54, 11.64], [11.43, 3.37, 4.52], [6.31, 8.31, 10.33], [7.29, 1.72, 10.61], [10.62, 5.24, 1.99], [4.24, 0.91, 9.14], [9.1, 10.75, 10.98], [3.68, 10.11, 10.56], [1.11, 1.17, 7.75], [2.78, 3.68, 8.96], [11.59, 8.46, 2.14], [0.08, 2.29, 1.4], [0.37, 10.44, 9.71], [4.43, 3.14, 11.51], [10.35, 10.34, 4.69], [1.8, 7.78, 11.55], [9.94, 3.52, 11.38], [11.35, 5.4, 8.86], [10.23, 11.31, 7.55], [4.38, 6.39, 4.75], [6.43, 10.84, 0.28]]}}, "density": {"method": "The volume that VASP's r²SCAN gave after the learned potential's quench.", "known_error": "Against 31 measured amorphous metals it was 3% high on average, and its root-mean-square error in a change was 9%.", "g_per_cm3": 11.9}, "resistivity": {"method": "Calculated by the Kubo–Greenwood formula, in r²SCAN without spin, by our plane-wave PAW DFT code, at 500 eV on a shifted 3×3×3 mesh. The formula's delta function is broadened to a half-width of 0.1 eV at 1/e of its height. The conductivity is averaged over the axes. The structure is VASP's relaxed one, with no thermal motion, so the temperature enters only by the Fermi function. Spin–orbit coupling, localisation beyond the cell, and a real sample's impurities, voids and surfaces are left out.", "known_error": "It narrowly missed our bar on 93 measured amorphous metals with under 40% of Mn, Fe and Co. It was about 10% low on average, and the root-mean-square error of the logarithm was 26% (32% among films), against 53% for one constant. By a split made afterwards, the 71 that are based on transition metals give 21% against 28%, with 83% of clearly different pairs in the right order, where our bar is 85%. All ten that measure over 300 µΩ cm came out at 0.4 to 0.7 of that. Only one of the 93 held nitrogen, and none was a boride or phosphide of an early transition metal.", "cautions": ["Some of these results are doubtful; see the notes after them."], "at_300_k_microohm_cm": 177.0, "at_other_broadenings_microohm_cm": {"0.05 eV": 191.0, "0.2 eV": 173.0, "0.4 eV": 170.0}, "notes_on_the_results": {"cautions": ["In this cell, the program found no broadening at which the conductivity is level at 300 K.", "Among the checked alloys that were calculated at 100 to 200 µΩ cm, one constant did as well as this method (22%), so a small difference from another such alloy may not be real."]}}, "density_of_states": {"method": "Our sums over the same levels, in r²SCAN without spin, by our plane-wave PAW DFT code, each broadened by exp(−x²/s²) with s = 0.15 eV, and counting both spins.", "known_error": "It wasn't checked against measurements. A measured Sommerfeld coefficient is larger than the bare one, by the electrons' coupling to vibrations and spins.", "at_the_fermi_level_per_ev_and_atom": 0.77}, "run_times": ["r²SCAN ground state and Kubo–Greenwood sums in our DFT code (100 atoms): 508 s on 16 vCPUs (AMD EPYC)."]}